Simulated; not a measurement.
{"formula": "TaCoIr", "space_group": "C2/m", "property": "magnetocrystalline anisotropy and orbital moments", "method": {"name": "r²SCAN with spin–orbit coupling, in the projected form, by second variation, summed by tetrahedra, without the spins' canting", "program": "dft", "known_error": "On 20 ferromagnetic metals in our tests, given their measured structures and orders, it had the measured easy direction for 16 and the anisotropy constant within a factor of two for 10, but another order can reverse its sign. r²SCAN has no unique form for spins that can tilt. On 60 random magnets with small cells, in the DFT code but with smearing, older PAW data and coarser k-meshes, the spin–orbit part in its multicollinear form, which we trust less, differed from the projected form's by a median of 21%, and had the other sign for 6."}, "notes": ["The anisotropy field is 2K/M, the magnetic hardness is √(K/μ₀M²), and the bound on the energy product is for a coercivity as large as that field.", "The anisotropy is for 0 K, and includes the dipolar energy. We haven't tested the orbital moments against measurements.", "An element's sites are numbered as they come in the structure.", "The remaining notes are on the crystal's structure and ground state.", "r²SCAN can give a metal moments that are too large, or that the real one lacks, and can choose the wrong order."], "caution": "Some of these results are doubtful; see the notes after them.", "values": {"anisotropy_constant_MJ_per_m3": 0.82, "anisotropy_energy_meV_per_magnetic_atom": 0.22, "easy_axis": "[0.02 0 1]", "hard_axis": "b", "direction_is_clear_of_the_k_point_error": true, "anisotropy_field_T": 5.6, "magnetic_hardness_parameter": 2.75, "bound_on_the_energy_product_kJ_per_m3": 27, "spin_magnetisation_T": 0.37, "orbital_moments_μB": {"spins along [0.02 0 1]": {"Ta": -0.001, "Co1": 0.08, "Co2": 0.082, "Ir": 0.012}, "spins along [1 0 0.30]": {"Ta": 0.01, "Co1": 0.064, "Co2": 0.076, "Ir": 0.016}}}, "structure": {"cell": {"a": 8.255, "b": 4.113, "c": 5.283, "beta": 102.45}, "sites": [["Ta", "4i", 0.3578, 0, 0.194], ["Co", "2a", 0, 0, 0], ["Co", "2c", 0, 0, 0.5], ["Ir", "4i", 0.3152, 0, 0.6881]], "relaxed_in": "r²SCAN", "starting_structure": "a calculated one from the Alexandria database"}, "ground_state": {"method": "r²SCAN", "program": "dft", "energy_above_hull_meV_per_atom": 0, "magnetic_order": "ferromagnetic"}, "notes_on_the_results": {"notes": ["Spin–orbit coupling is added to the collinear state by second variation. In r²SCAN the spin moments within atomic spheres are Ta −0.06, Co1 1.61, Co2 1.70 μB.", "The easiest direction is [0.02 0 1]. Spins along [1 0 0.30] cost 0.224 meV per magnetic atom more, and along b, the hardest, 0.916. The barrier between the first two is K = 0.82 MJ/m³, to within about 0.06 from the k-points and how they are summed.", "In meV per magnetic atom, the energy along [1 0 0.30] less that along [0.02 0 1] is made of +0.201 from spin–orbit coupling in second variation with smearing, +0.007 from removing the smearing and +0.017 from the dipolar fields between the atoms (without a sample's shape). Half the change in each element's spin–orbit energy is Ta +0.409, Co +0.202, Ir −0.466. That splits what two elements cause together equally between them, and would add up to the first part if second order were exact.", "Orbital moments are means over a site's atoms, projected on orthogonalised (Löwdin) atomic orbitals, in second variation, and positive where parallel to the atom's spin.", "The elements' parts nearly cancel, so second variation may be far off a self-consistent result.", "The dipolar part is summed over the spin density of the run without spin–orbit coupling. It leaves out each atom's field on itself, taking an atom to be all the points that lie nearest to it.", "In its projected form, r²SCAN sees the spin density only along the direction that is being tested, so a tilt of the spins away from that direction has no exchange field. Symmetry lets the spins cant when they lie along some of these directions. The projected form leaves out the energy of that canting, which can exceed the whole anisotropy, and reverse its sign.", "The finest k-mesh has 13,122 points. The directions' energies are summed on it by tetrahedra, which have no smearing but converge more slowly with the k-mesh. The density, the spin and orbital moments and the elements' shares have a Gaussian smearing of 0.1 eV. The PAW data and the cutoff, of 627 eV, are the defaults of the DFT code."]}, "run_times": {"this_property": ["r²SCAN single point (6 atoms, 486 k-points, spin-polarised): 77 s on 4 vCPUs (Intel Xeon).", "NumPy and SciPy, dipolar sum over the spin density: 6 s on 4 vCPUs (Intel Xeon).", "r²SCAN single point with force-theorem magnetic anisotropy, continued from the converged state, 2 runs (6 atoms, 486 k-points, spin-polarised): 14 min (3,888-point k-mesh for the non-self-consistent bands) and 61 min (13,122-point k-mesh for the non-self-consistent bands) on 4 vCPUs (Intel Xeon).", "Together these used 5.1 vCPU-hours."]}}